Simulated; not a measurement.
{"formula": "BeSiN2", "space_group": "Pna2_1", "property": "the elastic constants, and the bulk, shear and Young's moduli", "method": {"name": "small strains, starting from the crystal as relaxed in rVV10", "program": "VASP 6.6.1", "run_in": "rVV10", "as_run": ["VASP strained the relaxed crystal, in rVV10."], "in_general": "The cell is strained slightly along each independent direction, its atoms are relaxed, and the elastic constants are read from the stresses, in the ground state's own method and magnetic order. The moduli are Hill's means for a dense polycrystal at 0 K. They say how a perfect crystal gives at first, and nothing of when it yields or breaks. Our DFT code, VASP or ABINIT gives the forces and stresses, and our own scripts fit the constants to them. Outside our DFT code they also relax the atoms, and they correct VASP's stress for its cutoff."}, "notes": ["VASP strained the relaxed crystal, in rVV10."], "values": {"bulk_modulus_in_GPa": 216, "shear_modulus_in_GPa": 175, "Young's_modulus_in_GPa": 414}, "structure": {"cell": {"a": 5.015, "b": 5.792, "c": 4.722}, "sites": [["Be", "4a", 0.0829, 0.1253, 0], ["Si", "4a", 0.0853, 0.625, -0.0001], ["N", "4a", 0.0843, 0.1276, 0.379], ["N", "4a", 0.0793, 0.6226, 0.3745]], "relaxed_in": "rVV10", "starting_structure": "a measured one from the Crystallography Open Database"}, "notes_on_the_results": {"notes": ["Elastic constants in GPa (atoms relaxed under strains of about 1%, x along a and y in the plane of a and b): C₁₁ = 486, C₁₂ = 112, C₁₃ = 69.3, C₂₂ = 455, C₂₃ = 69.3, C₃₃ = 503, C₄₄ = 156, C₅₅ = 149, C₆₆ = 183.", "A polycrystal, by Hill's mean: bulk modulus 216 GPa, shear modulus 175 GPa, Young's modulus 414 GPa, Poisson's ratio 0.18."]}, "run_times": {"this_calculation": ["The learned potential PET-OMat, finite-difference Hessian to precondition DFT's relaxation, 6 runs (16 atoms): 14 to 16 s each on 4 vCPUs (AMD EPYC), summing to 91 s.", "VASP, rVV10 relaxation in a fixed cell for the elastic constants, 6 runs (16 atoms, 150 k-points, 3 steps): 1.7 to 4.6 min each on 32 vCPUs (AMD EPYC), summing to 15 min.", "Together these used 8.1 vCPU-hours."]}}